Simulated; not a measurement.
{"formula": "SmRu2Si2", "space_group": "I4/mmm", "property": "Bader charges", "method": {"name": "r²SCAN, with Bader's analysis of the density", "program": "our DFT code", "known_error": "In our tests on ten compounds of lanthanides with 4f in the core, our DFT code's charge on the lanthanide was 0.03 to 0.08 e higher than VASP's, and no other element's differed by more."}, "notes": ["A Bader charge is not an oxidation state: in a salt it's usually smaller, and in an alloy it also counts how the atoms share the space.", "Our own script averages the atoms' charges, and gives any maximum of the density on a bond between two like atoms of a non-metal or metalloid to those atoms.", "Electrons between the atoms, as in an electride, count as an atom's unless the density has a maximum there.", "The remaining notes are on the crystal's structure and ground state.", "Sm is calculated as trivalent, with its 4f electrons held in the core, so their moment and levels are left out. Its PAW file is pslibrary's, regenerated with an added f projector that was set by agreement with VASP."], "structure": {"cell": {"a": 4.184, "c": 9.678}, "sites": [["Sm", "2a", 0, 0, 0], ["Ru", "4d", 0, 0.5, 0.25], ["Si", "4e", 0, 0, 0.3649]], "relaxed_in": "r²SCAN", "starting_structure": "a calculated one from the Materials Project"}, "values": {"mean_charges_e": {"Sm": 1.66, "Ru": -1.07, "Si": 0.24}, "mean_basin_volumes_Å3": {"Sm": 17.5, "Ru": 19.3, "Si": 14.3}}, "ground_state": {"method": "r²SCAN", "program": "our DFT code", "energy_above_hull_meV_per_atom": 0, "magnetic_order_without_4f_moments": "none"}, "run_times": {"this_property": ["Our DFT code, r²SCAN single point with Bader charges (5 atoms, 1,125 k-points): 23 s on 4 vCPUs (AMD EPYC)."]}}